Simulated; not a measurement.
{"formula": "Ca2VO4", "space_group": "Pbam", "property": "band gap and magnetic moments under pressure", "method": {"name": "r²SCAN+U (U = 1 eV on V), from cells of slightly less and more volume with the shape and atoms relaxed, at 0 K", "program": "dft", "known_error": "In our tests of r²SCAN on nine mostly stiff crystals without moments, the gap's dE/d ln V was on average 1.0 eV from the measured one and its dE/dP 7 meV per GPa, though a soft crystal's error per GPa can be many times that, and those tests say nothing of a magnet's slopes."}, "notes": ["The remaining notes are on the crystal's structure and ground state.", "r²SCAN+U can choose the wrong magnetic order, or give one to a crystal that really has none.", "A U can give moments to a compound with one d electron that really has none, as it does the metal SrVO₃, and VO₂, whose ions really pair."], "caution": "Some of these results are doubtful; see the notes after them.", "values": {"gap_slope_with_pressure_meV_per_GPa": null, "gap_slope_with_log_volume_eV": null, "least_direct_gap_slope_with_log_volume_eV": 0.33, "log_moment_slope_with_log_volume": 0.2, "hydrostatic_bulk_modulus_GPa": 144}, "structure": {"cell": {"a": 5.657, "b": 9.229, "c": 3.188}, "sites": [["Ca", "4g", 0.0807, 0.3203, 0], ["V", "2b", 0, 0, 0.5], ["O", "4g", 0.2173, 0.0499, 0], ["O", "4h", 0.1223, 0.8149, 0.5]], "relaxed_in": "r²SCAN+U (U = 1 eV on V)", "starting_structure": "a calculated one from the Open Quantum Materials Database"}, "ground_state": {"method": "r²SCAN+U", "program": "dft", "energy_above_hull_meV_per_atom": 24, "band_gap_eV": 1.58, "magnetic_order": "ferromagnetic", "kind_of_order_is_decided_in_this_method": false}, "notes_on_the_results": {"notes": ["With 2% less and more volume (steps of 0.02 in ln V), and the shape and atoms relaxed, in the same magnetic order, the pressure changes by +3.02 and −2.76 GPa, which is a bulk modulus of 144 GPa. Each 1% of volume changes a by 0.32%, b by 0.34% and c by 0.33%.", "The r²SCAN+U gap changes by −19 meV when squeezed and by +10 meV when stretched. Those make no single slope, as the bottom of the conduction bands moves to another k-point when stretched. The squeezed side alone gives a dE/d ln V of 0.96 eV and the stretched side 0.50, and neither counts as a result.", "The least direct gap changes by −7 meV when squeezed and by +6 meV when stretched, so its dE/d ln V is 0.33 eV and its dE/dP is −2.3 meV per GPa.", "The integral of the spin density's size, which is 0.17 μB per atom, changes by −0.40% when squeezed and by +0.41% when stretched, so d ln m/d ln V is 0.20. The net moment doesn't change.", "A slope of under 1 eV in the volume is within the method's error, so even its sign is unsure.", "The remaining notes are on the crystal's structure and ground state.", "Another structure of this formula, one built by analogy with a form of Ca₂MnO₄, in space group I4_1/acd, lies 12 meV per atom below the crystal.", "The magnetic order is undecided, since the lowest states are too close to rank with confidence."]}, "run_times": {"this_property": ["r²SCAN+U relaxation in a fixed cell, 6 runs (14 atoms, 240 k-points, spin-polarised): from 14 s (2 steps) to 26 s (5 steps) on 16 vCPUs (AMD EPYC), summing to 2.0 min.", "r²SCAN+U single point with band energies, 3 runs (14 atoms, 240 k-points, bands at 47 k-points, spin-polarised): 11 to 18 s each on 16 vCPUs (AMD EPYC), summing to 43 s.", "Together these used 44 vCPU-minutes."]}}